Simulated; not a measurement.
{"formula": "Tc2P3", "space_group": "C2/m", "property": "Seebeck coefficient against doping and temperature", "of": {"carriers": "electrons"}, "method": {"name": "Boltzmann equation at a constant relaxation time, on r²SCAN's bands with spin–orbit coupling", "program": "The DFT code and BoltzTraP2 26.3.1", "known_error": "In our tests on six undoped semimetals at 300 K, it had the wrong sign in four, and missed the measured coefficients by 9 to 177 μV/K. In later tests with the DFT code on ScAs and WSi₂, whose bands overlap by over 1 eV, it had the right signs, and missed their small coefficients by up to 7 μV/K. Our only test on a doped crystal whose bands overlap by over 0.1 eV in r²SCAN was Cu₃SbSe₄, which is really a semiconductor, and there it missed measured coefficients by up to 340 μV/K."}, "notes": ["Each mass is that of one parabolic band with as many electrons and the same conductivity or Seebeck coefficient. Those are of the electrons alone, and count the undoped crystal's own among them. The Seebeck mass is null where no such band was found.", "The values without an axis are for grains of all orientations side by side. In so low a symmetry the axes are the conductivity's principal ones, which are found anew at each doping and temperature.", "While one sign of carrier conducts, the coefficient depends on how the relaxation time changes with energy, and not on its length. The second set of values has scattering in proportion to the density of states, which in doped crystals missed measurements by more, nearly always falling short, and sometimes had the wrong sign. Among undoped semimetals it had the measured sign in CoSi, NbP, NbAs, TaAs and ScAs, but on r²SCAN's bands not in Fe₂VAl.", "Doping only moves the Fermi level in the static crystal's bands, which is crude at 10²¹ per cm³. Phonon drag and polarons are left out, and whether the crystal can be so doped or so heated isn't calculated."], "caution": "Some of these results are doubtful; see the notes after them.", "values": {"net_doping_per_cm3": [1e+18, 1e+19, 1e+20, 1e+21], "seebeck_coefficient_microvolt_per_K": {"300 K": [7, 7, 7, 1], "600 K": [8, 8, 7, 4], "900 K": [6, 6, 6, 4]}, "seebeck_coefficient_with_scattering_by_density_of_states_microvolt_per_K": {"300 K": [13, 13, 11, -1], "600 K": [18, 18, 17, 9], "900 K": [16, 16, 16, 12]}, "seebeck_coefficient_by_axis_microvolt_per_K": {"best conducting": {"300 K": [-3, -3, -2, -2], "600 K": [-5, -5, -5, -4], "900 K": [-8, -8, -8, -7]}, "second": {"300 K": [23, 23, 22, 5], "600 K": [23, 23, 22, 15], "900 K": [21, 21, 21, 17]}, "third": {"300 K": [12, 12, 12, 4], "600 K": [20, 20, 20, 14], "900 K": [26, 26, 26, 20]}}, "conductivity_over_relaxation_time_1e18_per_ohm_m_s": {"300 K": [130, 130, 130, 120], "600 K": [130, 130, 130, 130], "900 K": [130, 130, 130, 130]}, "conductivity_over_relaxation_time_by_axis_1e18_per_ohm_m_s": {"best conducting": {"300 K": [210, 210, 210, 210], "600 K": [210, 210, 210, 210], "900 K": [210, 210, 210, 210]}, "second": {"300 K": [110, 110, 110, 100], "600 K": [120, 120, 120, 110], "900 K": [120, 120, 120, 120]}, "third": {"300 K": [55, 55, 54, 52], "600 K": [58, 58, 57, 54], "900 K": [60, 60, 60, 57]}}, "undoped_seebeck_coefficient_microvolt_per_K": {"300 K": 7, "600 K": 8, "900 K": 6}, "undoped_seebeck_coefficient_with_scattering_by_density_of_states_microvolt_per_K": {"300 K": 13, "600 K": 18, "900 K": 16}, "undoped_seebeck_coefficient_by_axis_microvolt_per_K": {"best conducting": {"300 K": -3, "600 K": -5, "900 K": -8}, "second": {"300 K": 23, "600 K": 23, "900 K": 21}, "third": {"300 K": 12, "600 K": 20, "900 K": 26}}, "undoped_conductivity_over_relaxation_time_1e18_per_ohm_m_s": {"300 K": 130, "600 K": 130, "900 K": 130}, "undoped_conductivity_over_relaxation_time_by_axis_1e18_per_ohm_m_s": {"best conducting": {"300 K": 210, "600 K": 210, "900 K": 210}, "second": {"300 K": 110, "600 K": 120, "900 K": 120}, "third": {"300 K": 55, "600 K": 58, "900 K": 60}}, "undoped_carriers_of_each_sign_per_cm3": {"300 K": 5.1e+21, "600 K": 5.1e+21, "900 K": 5.2e+21}, "fermi_level_above_the_conduction_band_bottom_eV": {"300 K": [1.06, 1.06, 1.06, 1.11], "600 K": [1.05, 1.05, 1.06, 1.11], "900 K": [1.05, 1.05, 1.06, 1.1]}, "conductivity_mass_in_electron_masses": {"300 K": [2.0, 2.0, 2.1, 2.4], "600 K": [2.0, 2.0, 2.0, 2.3], "900 K": [2.0, 2.0, 2.0, 2.3]}, "seebeck_mass_in_electron_masses": {"300 K": [null, null, null, null], "600 K": [null, null, null, null], "900 K": [null, null, null, 0.17]}, "overlap_of_these_bands_eV": 1.94}, "structure": {"cell": {"a": 12.337, "b": 3.11, "c": 9.012, "beta": 123.94}, "sites": [["Tc", "4i", 0.1337, 0, 0.3548], ["Tc", "4i", 0.2498, 0, 0.1366], ["P", "4i", 0.0896, 0, 0.8228], ["P", "4i", 0.3895, 0, 0.4604], ["P", "4i", 0.402, 0, 0.8705]], "relaxed_in": "r²SCAN", "starting_structure": "a calculated one from the Materials Project"}, "ground_state": {"method": "r²SCAN", "program": "dft", "energy_above_hull_meV_per_atom": 0, "magnetic_order": "none"}, "notes_on_the_results": {"notes": ["The undoped crystal's own electrons and holes change the coefficient by 10 μV/K or more up to 10²¹ per cm³ at 300 K, up to 10²¹ at 600 K and up to 10²¹ at 900 K, and the second set's often at heavier doping and lower temperature too. Those values, of which some even have their sign reversed, hang on the overlap, and on giving electrons and holes the same relaxation time. r²SCAN can close a real gap. HSE06 gives these bands no gap.", "The bands have an overlap of 1.94 eV, against an overlap of 1.95 eV without spin–orbit coupling. A narrow gap or an overlap can change much with the method, and these results with it.", "Within 0.3 eV of their bottom, the conduction bands have minima at the zone-boundary point k = (1, 0, −0.5) (one valley). Here k is in the reciprocal axes of the conventional cell. Valleys with a barrier of under 15 meV between them count as one.", "BoltzTraP2 interpolated the bands from 610 k-points that symmetry leaves distinct, and misses further points in and around the overlap by about 10 meV.", "If the real crystal has a gap, even HSE06 may leave it too narrow or closed, since the structure was relaxed without one, which can move the bonds that set it.", "The undoped values hang on the overlap, and the coefficient above all on the assumption that electrons and holes have the same relaxation time.", "No doping that was calculated gives the coefficient the carriers' own sign, so they have no power factor."]}, "run_times": {"this_property": ["r²SCAN+SOC single point with band energies, 3 runs (10 atoms, 400 k-points): from 35 s (bands at 85 k-points) to 56 s (bands at 285 k-points) on 16 vCPUs (AMD EPYC), summing to 2.3 min.", "BoltzTraP2, band interpolation and Boltzmann transport (10 atoms, 15 bands, 610 irreducible k-points): 14 s on 4 vCPUs (Intel Xeon).", "BoltzTraP2, band interpolation and search for valleys (10 atoms, 15 bands, 610 irreducible k-points): 6 s on 4 vCPUs (Intel Xeon).", "Together these used 38 vCPU-minutes."]}}